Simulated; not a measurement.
{"formula": "Ca3RhIn", "space_group": "Fmmm", "property": "plasma frequency and Fermi velocity", "method": {"name": "r²SCAN", "program": "The DFT code and BoltzTraP2 26.3.1", "known_error": "In our tests on 28 metals, its plasma frequencies missed the measured ones by 13% in the median and were mostly too high, most of all in the magnets Fe and FeSn, at 1.7 and 2.6 times the measured."}, "notes": ["BoltzTraP2 interpolated the bands from 2357 irreducible k-points. The sums over the Fermi surface are at 300 K, without spin–orbit coupling. The plasma frequency is Drude's, unscreened. All electrons are taken to have one mean free path λ, which isn't calculated. Correlations that make electrons heavier are left out."], "structure": {"cell": {"a": 6.666, "b": 9.874, "c": 16.383}, "sites": [["Ca", "8i", 0, 0, 0.2019], ["Ca", "16m", 0, 0.196, 0.39], ["Rh", "8f", 0.25, 0.25, 0.25], ["In", "8g", 0.2097, 0, 0]], "relaxed_in": "r²SCAN", "starting_structure": "a calculated one from the Alexandria database"}, "values": {"plasma_frequency_eV": 3.81, "rms_fermi_velocity_1e5_m_per_s": 5.05, "resistivity_times_mean_free_path_1e-16_ohm_m2": 18.5, "lowest_plasma_frequency_eV": 2.86, "highest_plasma_frequency_eV": 5.18, "resistivity_times_mean_free_path_along_best_axis_1e-16_ohm_m2": 11.4, "resistivity_times_mean_free_path_along_worst_axis_1e-16_ohm_m2": 28.3}, "ground_state": {"method": "r²SCAN", "program": "dft", "energy_above_hull_meV_per_atom": 45, "magnetic_order": "none"}, "notes_on_the_results": {"notes": ["The plasma frequency is 5.18 eV along a, 2.95 along c and 2.86 along b, with a root mean square of 3.81. On their own k-mesh, these sums have 0.59 states per eV and atom at the Fermi level.", "The resistivity times λ is 11.4 × 10⁻¹⁶ Ω m² along a, 25.8 along c and 28.3 along b, with a harmonic mean of 18.5."]}, "run_times": {"this_property": ["r²SCAN single point with band energies, 10 runs (10 atoms, 189 k-points): from 9 s (bands at 56 k-points) to 39 s (bands at 1,178 k-points) on 16 vCPUs (AMD EPYC), summing to 4.3 min.", "BoltzTraP2, band interpolation and Boltzmann transport, 5 runs (10 atoms, 4 bands): from 4 s (56 irreducible k-points) to 30 s (2,357 irreducible k-points) on 4 vCPUs (AMD EPYC), summing to 53 s.", "Together these used 72 vCPU-minutes."]}}